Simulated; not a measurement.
{"formula": "Rb6AgCl8", "space_group": "R-3", "property": "band gap", "method": {"name": "HSE06, without phonons or spin–orbit coupling", "program": "The DFT code, with its own PAW data", "known_error": "We have no test on such magnets, and in our tests on 44 magnetic insulators of 3d metals HSE06 missed the measured gap by 0.7 eV on average."}, "notes": ["The remaining notes are on the crystal's structure and ground state.", "Without a U, r²SCAN+rVV10 can turn an insulating oxide or halide with moments into a metal.", "r²SCAN+rVV10 can give a metal moments that are too large, or that the real one lacks, and can choose the wrong order."], "caution": "The crystal's structure or ground state is in some doubt; see the notes after the results.", "values": {"band_gap_eV": 0.89, "gap_type": null, "least_direct_gap_eV": null, "sizes_of_the_largest_moments_within_atomic_spheres_μB": {"Ag": 0.42}}, "structure": {"cell": {"a": 9.363, "c": 18.67}, "sites": [["Rb", "18f", 0.0201, 0.4063, 0.9187], ["Ag", "3a", 0, 0, 0], ["Cl", "6c", 0, 0, 0.3468], ["Cl", "18f", 0.0094, 0.237, 0.0808]], "relaxed_in": "r²SCAN+rVV10", "starting_structure": "a calculated one from the Alexandria database"}, "ground_state": {"method": "r²SCAN+rVV10", "program": "dft", "energy_above_hull_meV_per_atom": 69, "band_gap_eV": 0.0, "magnetic_order": "ferromagnetic", "kind_of_order_is_decided_in_this_method": false}, "notes_on_the_results": {"notes": ["By itself the majority spin has a gap of 5.67 eV, and the minority spin one of 0.89.", "The band edges were sought over the whole zone, but the least direct gap wasn't.", "HSE06's state is the lowest that the DFT code found in a search among other orbitals, spin states and valences, in the ground state's cell and magnetic order.", "It lies 14 meV per atom below the state that HSE06 reaches without a search, which has no gap.", "Its orbitals appear to be complex ones, which carry currents even without spin–orbit coupling, since the DFT code gave up the symmetry between k and −k for them.", "Exact exchange can favour those in a structure that is held symmetric, whereas a distortion might favour real orbitals, with another gap.", "The search can miss a lower state, and doesn't try orders of the charges or orbitals that need a larger cell.", "The gap is from a k-mesh of 50 points, and changes by under 1% on one of 147.", "The structure was relaxed as a metal's, since r²SCAN+rVV10 leaves it no gap.", "The remaining notes are on the crystal's structure and ground state.", "The magnetic order is undecided, since the lowest states are too close to rank with confidence. The spins lie 8.2 Å or more apart and hardly couple, so they would be paramagnetic at all but the lowest temperatures.", "The Ag ions lie on a symmetry axis and, by a rough count from the net moment, may have their d level partly filled. Uniform strains that split it led to no clearly lower state, but no run started from a Jahn–Teller distortion that alternates from ion to ion. So r²SCAN+rVV10 could have missed a gap that needs such a distortion, or an order of the orbitals or charges.", "The ground state's Fermi level lies less than 0.1 eV above a gap of about 0.4 eV, with 1 electron between them for every 15 atoms, and less than 0.1 eV below a gap of about 4.3 eV, with 1 hole between them for every 15 atoms."]}, "run_times": {"this_property": ["HSE06 single point (15 atoms, 50 k-points, spin-polarised): 2.5 min on 16 vCPUs (Intel Xeon).", "HSE06 search for a lower state of the electrons (15 atoms, 50 k-points, spin-polarised): 23 min on 16 vCPUs (Intel Xeon).", "HSE06 single point with a search for the band edges (15 atoms, 50 k-points, spin-polarised): 7.9 min on 16 vCPUs (Intel Xeon).", "HSE06 single point with a search for the band edges, on a denser k-mesh (15 atoms, 147 k-points, spin-polarised): 12 min on 16 vCPUs (Intel Xeon).", "Together these used 12 vCPU-hours."]}}